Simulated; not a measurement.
{"formula": "K3Sm(PO4)2", "space_group": "P2_1/m", "property": "band gap under pressure", "method": {"name": "r²SCAN, from cells of slightly less and more volume with the shape and atoms relaxed, at 0 K", "program": "our DFT code", "known_error": "In our tests of r²SCAN on nine mostly stiff crystals without moments, the gap's dE/d ln V was on average 1.0 eV from the measured one and its dE/dP 7 meV per GPa, though a soft crystal's error per GPa can be many times that; none of those tests used our PAW files with 4f in the core."}, "notes": ["The remaining notes are on the crystal's structure and ground state.", "Sm is calculated as trivalent, with its 4f electrons held in the core, so their moment and levels are left out. Its PAW file is pslibrary's, regenerated with an added f projector that was set by agreement with VASP.", "Sm's empty 4f level may really lie below the conduction band, and narrow the gap.", "The gap in r²SCAN is usually too narrow, unless a real 4f level lies inside it."], "caution": "Some of these results are doubtful; see the notes after them.", "values": {"gap_slope_with_pressure_meV_per_GPa": null, "gap_slope_with_log_volume_eV": null, "least_direct_gap_slope_with_log_volume_eV": null, "hydrostatic_bulk_modulus_GPa": 57.6}, "structure": {"cell": {"a": 7.409, "b": 5.638, "c": 9.476, "beta": 90.78}, "sites": [["K", "2e", 0.0069, 0.25, 0.1901], ["K", "2e", 0.2993, 0.25, 0.9176], ["K", "2e", 0.8639, 0.25, 0.5923], ["Sm", "2e", 0.5065, 0.25, 0.2914], ["P", "2e", 0.308, 0.25, 0.5738], ["P", "2e", 0.7333, 0.25, 0.9128], ["O", "2e", 0.2175, 0.25, 0.4254], ["O", "2e", 0.5132, 0.25, 0.5496], ["O", "2e", 0.6762, 0.25, 0.0692], ["O", "2e", 0.9381, 0.25, 0.8991], ["O", "4f", 0.2524, 0.0264, 0.6568], ["O", "4f", 0.3461, 0.5269, 0.1611]], "relaxed_in": "r²SCAN", "starting_structure": "a calculated one from the Materials Project"}, "ground_state": {"method": "r²SCAN", "program": "our DFT code", "energy_above_hull_meV_per_atom": 0, "band_gap_eV": 5.75, "magnetic_order_without_4f_moments": "none"}, "notes_on_the_results": {"notes": ["With 2% less and more volume (steps of 0.02 in ln V), and the shape and atoms relaxed, the pressure changes by +1.23 and −1.08 GPa, which is a bulk modulus of 57.6 GPa. Each 1% of volume changes a by 0.45%, b by 0.35% and c by 0.20%, and the angles too.", "The r²SCAN gap changes by +45 meV when squeezed and by −54 meV when stretched. Those make no single slope. The squeezed side alone gives a dE/d ln V of −2.26 eV and the stretched side −2.71, and neither counts as a result.", "The least direct gap changes by +45 meV when squeezed and by −55 meV when stretched. Those make no single slope. The squeezed side alone gives a dE/d ln V of −2.25 eV and the stretched side −2.73, and neither counts as a result."]}, "run_times": {"this_property": ["Our DFT code, r²SCAN relaxation in a fixed cell, 9 runs (28 atoms, 96 k-points): from 19 s (4 steps) to 38 s (6 steps) on 16 vCPUs (AMD EPYC), summing to 4.2 min.", "Our DFT code, r²SCAN single point with band energies, 3 runs (28 atoms, 24 k-points): from 8 s (bands at 34 k-points) to 14 s (bands at 33 k-points) on 16 vCPUs (AMD EPYC), summing to 30 s.", "Together these used 76 vCPU-minutes."]}}